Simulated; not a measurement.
{"formula": "HfTiPd2Cu2In2", "space_group": "P-4m2", "property": "Bader charges", "method": {"name": "r²SCAN, with Bader's analysis of the density", "program": "our DFT code", "known_error": "In our tests on over 100 crystals, our DFT code's and VASP's mean charges of an element differed by 0.01 e in the median, and by about 0.3 e at most, in perchlorates, where our DFT code's match a calculation with all the electrons."}, "notes": ["Sites are numbered by element in the order of the structure's list, and are given only where an element's atoms differ by 0.05 e or more.", "A Bader charge is not an oxidation state: in a salt it's usually smaller, and in an alloy it also counts how the atoms share the space.", "Our own script averages the atoms' charges, and gives any maximum of the density on a bond between two like atoms of a non-metal or metalloid to those atoms.", "Electrons between the atoms, as in an electride, count as an atom's unless the density has a maximum there.", "The values leave out spin–orbit coupling."], "values": {"mean_charges_e": {"Hf": 1.62, "Ti": 1.41, "Pd": -1.19, "Cu": -0.5, "In": 0.17}, "charges_of_unlike_sites_e": {"In1": 0.14, "In2": 0.2}, "mean_basin_volumes_Å3": {"Hf": 13.9, "Ti": 10.8, "Pd": 20.0, "Cu": 15.2, "In": 17.5}}, "structure": {"cell": {"a": 4.502, "c": 6.425}, "sites": [["Hf", "1a", 0, 0, 0], ["Ti", "1c", 0.5, 0.5, 0.5], ["Pd", "2g", 0, 0.5, 0.2564], ["Cu", "2g", 0, 0.5, 0.7398], ["In", "1b", 0.5, 0.5, 0], ["In", "1d", 0, 0, 0.5]], "relaxed_in": "r²SCAN", "starting_structure": "a calculated one from the Open Quantum Materials Database"}, "ground_state": {"method": "r²SCAN", "program": "our DFT code", "energy_above_hull_meV_per_atom": 21, "magnetic_order": "none"}, "run_times": {"this_property": ["Our DFT code, r²SCAN single point with Bader charges (8 atoms, 640 k-points): 47 s on 4 vCPUs (AMD EPYC)."]}}